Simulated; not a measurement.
{"formula": "La3NiAlS7", "space_group": "P6_3", "property": "surface energy and band edges", "of": {"face": "(0 0 0 1)", "terminations": ["S (out of 4 S), with 3 La at 1.32 Å, 3 S at 1.71 Å, 4 S at 3.04 Å and Ni at 3.19 Å beneath it as cut", "Al, with Ni at 0.72 Å, 3 S (out of 4 S) at 0.88 Å and 3 S at 2.20 Å beneath it as cut"]}, "method": {"name": "r²SCAN on a slab", "program": "dft"}, "notes": ["Those differ slightly, which adds to the error of any difference between the runs, and can by itself fail a check.", "The cut isn't flat, but goes round some atoms.", "The cut breaks 6.7 La–S (2.99 to 3.06 Å), 3.4 Ni–S (2.53 Å) and 2.2 Al–S (2.22 Å) bonds per nm², besides 3.4 La–S (3.71 Å) contacts, for the two new faces together.", "The slab's two sides differ, so its energy and stress are their means, and any pair of numbers is in the order of the terminations.", "The slab is bare and stoichiometric. A learned potential (PET-OMat) chose its cut.", "The remaining notes are on the crystal's structure and ground state.", "r²SCAN can choose the wrong magnetic order, or give one to a crystal that really has none."], "caution": "Some of these results are doubtful; see the notes after them.", "values": {"mean_surface_energy_J_per_m2": null, "ionisation_energy_eV": null, "electron_affinity_eV": null}, "structure": {"cell": {"a": 10.134, "c": 6.13}, "sites": [["La", "6c", 0.1439, 0.3736, 0], ["Ni", "2a", 0, 0, 0.3053], ["Al", "2b", "1/3", "2/3", 0.4229], ["S", "2b", "1/3", "2/3", 0.7846], ["S", "6c", 0.0875, 0.2227, 0.5644], ["S", "6c", 0.0999, 0.579, 0.2793]], "relaxed_in": "r²SCAN", "starting_structure": "a calculated one from the Materials Project", "slab": {"atoms": 72, "thickness_A": 18.4, "surface_cell": {"a": 10.13, "b": 10.13, "gamma": 120.0}}}, "ground_state": {"method": "r²SCAN", "program": "dft", "energy_above_hull_meV_per_atom": 0, "magnetic_order": "antiferromagnetic"}, "notes_on_the_results": {"notes": ["As cut, the slab has an electric field inside, from a polar cut or from charge that passes between its sides, and it wasn't relaxed. Another termination of this face needn't have one. Such a field tilts a slab's levels, and makes its energy depend on its thickness. So its figures are unreliable, and none is given as a value.", "The remaining notes are on the crystal's structure and ground state.", "Without a U, the gap in r²SCAN of a compound with moments on an open d shell can be several times too narrow."], "on_the_method": {"known_error": "None applies, since it gives no value."}}, "run_times": {"this_property": ["The learned potential PET-OMat, first guess at the structure, which DFT may not use (24 atoms): 16 s on 4 vCPUs (AMD EPYC).", "The learned potential PET-OMat, screening and relaxations of candidate slabs, 6 runs: from 70 s (at most 96 atoms, 1 face) to 6.9 min (at most 96 atoms, 12 faces) on 16 vCPUs, summing to 17 min.", "r²SCAN single point, 26 runs (spin-polarised): from 26 s (24 atoms, 28 k-points) to 7.0 min (24 atoms, 456 k-points) on 16 vCPUs (AMD EPYC), summing to 71 min.", "r²SCAN single point (120 atoms, 24 k-points, spin-polarised, cell with vacuum): 16 min on 32 vCPUs (AMD EPYC).", "r²SCAN single point, 3 runs (24 atoms, spin-polarised): from 33 s (16 k-points) to 71 s (20 k-points) on 4 vCPUs (AMD EPYC), summing to 2.8 min.", "r²SCAN relaxation in a fixed cell, 8 runs (spin-polarised, cell with vacuum): from 90 s (48 atoms, 6 k-points, 6 steps) to 8.3 min (96 atoms, 8 k-points, 7 steps) on 16 vCPUs (AMD EPYC), summing to 28 min.", "r²SCAN single point with band energies, 4 runs (bands at 17 k-points, spin-polarised, cell with vacuum): from 4.8 min (72 atoms, 15 k-points) to 9.3 min (96 atoms, 10 k-points) on 16 vCPUs (AMD EPYC), summing to 28 min.", "r²SCAN single point with band energies (24 atoms, 16 k-points, bands at 1 k-point, spin-polarised): 33 s on 4 vCPUs (AMD EPYC).", "HSE06 single point with band energies (24 atoms, 16 k-points, bands at 2 k-points, spin-polarised): 2.2 min on 16 vCPUs (AMD EPYC).", "HSE06 single point, unfinished (48 atoms, 6 k-points, spin-polarised, cell with vacuum): 5.0 h on 16 vCPUs (AMD EPYC).", "HSE06 single point (48 atoms, 4 k-points, spin-polarised, cell with vacuum): 79 min on 16 vCPUs (AMD EPYC).", "HSE06 single point, 2 runs (72 atoms, spin-polarised, cell with vacuum): 48 min (2 k-points) and 53 min (3 k-points) on 32 vCPUs (AMD EPYC).", "r²SCAN single point, 2 runs (72 atoms, spin-polarised, cell with vacuum): 3.9 min (4 k-points) and 26 min (36 k-points) on 16 vCPUs (AMD EPYC).", "r²SCAN single point, 2 runs (96 atoms, 30 k-points, spin-polarised, cell with vacuum): 1.9 to 2.0 h each on 32 vCPUs (AMD EPYC).", "r²SCAN single point, with its SCF unconverged (96 atoms, 30 k-points, spin-polarised, cell with vacuum): 2.0 h on 32 vCPUs (AMD EPYC).", "r²SCAN single point, out of memory (96 atoms, 30 k-points, spin-polarised, cell with vacuum): 3 s on 32 vCPUs (AMD EPYC).", "Together these used 401 vCPU-hours.", "These runs were for 10 cuts of its faces together."]}}